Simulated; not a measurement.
{"fragment": "BCl", "formula": "BCl", "covered_by": "B*, 24 in the cell, or 23.6 a nm²", "face": "Ru(0001)", "about": "Part of a network of reactions for the thermal atomic layer deposition of Ru on itself. The slab was cut from the crystal at rev-vdW-DF2's lattice (a = 2.711, c = 4.276 Å), and is 6.4 Å thick, with its lowest 50% of atoms held. In rev-vdW-DF2's tests of this slab with Cl, CO and an adatom, a finer k-mesh than the energies' moved an energy of adsorption by up to 0.01 eV (0.5%), a wider cell (where the site was the same) by 0.01 eV (0.6%), and more held layers by 0.07 eV (3.3%), where the percentages are of those energies' mean size.", "method": "Plane-wave PAW DFT in our DFT code. rev-vdW-DF2 made the structures and vibrations, from starts that learned potentials proposed, and r²SCAN+rVV10, optB88-vdW and RPBE are single points on those structures. optB88-vdW is close kin to rev-vdW-DF2, so their agreement shows little. RPBE has no dispersion, so it binds large fragments too weakly, to the slab and to each other. A star marks what is adsorbed. Energies are electronic, with no zero-point energy unless they say so. PET-MAD ran with D3 dispersion. The slab is Ru64, with its lowest 32 atoms held, in a cell of 1.02 nm² by 25 Å, with a dipole correction. Its k-mesh is 2×2 shifted for structures and 3×3 shifted for energies, which are extrapolated from a Gaussian smearing of 0.2 eV. Each energy had a search for lower electronic states. rev-vdW-DF2's also tested for a magnet, and the other methods have spin only where it found one. In a bond or a structure the slab's atoms are marked (s) and the layer's (l), and z is from the slab's highest atom under the layer alone. Atoms count as bonded within 1.22 times the sum of their covalent radii plus 0.1 Å, and hollows of different stacking aren't told apart. Wavenumbers are with the slab held still, so by the reduced mass the stretch of a bond to one of its atoms is too low, by up to about half where that atom is much the lighter. The layer is held still too, so the stretch of a heavy atom's bond to one of its light atoms can be several times too low. The layer serves as the surface. Its atoms stay near their places in the lowest arrangement found in which all touch the slab, and none of the slab's moves by over about 1.8 Å. Each energy is taken against that layer alone. Whatever the equation names is added to the whole layer. Whether such a layer would form, or last at a process's temperature, isn't tested here.", "the_layer_alone_in_rev-vdW-DF2": {"copies_by_their_bonds": {"B to 3 Ru": 14, "B to 2 Ru": 7, "B to 1 Ru": 3}, "contacts_of_bonding_length_between_copies": {"B–B": 40}}, "known_errors": ["Against 9 binding energies of H, O and small molecules on Ru, Rh and Ir, derived from measurements, the mean absolute error was 0.33 eV (29% of the mean size) in rev-vdW-DF2, 0.49 (43%) in r²SCAN+rVV10, 0.33 (29%) in optB88-vdW and 0.29 (25%) in RPBE. In rev-vdW-DF2, all of them were too strong. RPBE's error is mostly that of NH₃ and two alkanes, which it binds too weakly or not at all. In rev-vdW-DF2, 7 differences between them of over 0.2 eV (0.61 on average) were 25% off, and 100% had the right sign. So rev-vdW-DF2 missed our pass mark (0.2 eV and 25%, with differences under 50% off and 85% right in sign). Trends between faces are barely tested. No measured case had a halogen, a precursor or a large ligand, or was on Mo or a compound.", "That check is of clean faces. Among spectators only two values were checked, water's binding among O on Ru and CO's barrier to burning among O on Rh (with 0.44 of a layer, against the measured 0.5), and the mean absolute error was 0.18 eV (20% of the mean size) in rev-vdW-DF2, 0.33 (37%) in r²SCAN+rVV10, 0.18 (21%) in optB88-vdW and 0.27 (30%) in RPBE. These are too few for a pass.", "A lower arrangement may exist. A fragment that is no step's reactant has seldom had such a start.", "Of 161 random states and tops on covered faces, a search twice as long from another seed found one lower by over 0.1 eV for 29 (18%), by 1.12 eV at most, and only a higher one for 25. It found one for 1 of the 2 that had none.", "In 14 random cases with no spin in the narrower cells, VASP's r²SCAN+rVV10 gave the saddles' heights over their two ends within 0.008 eV of this program's on average (1.0% of their mean size), and 0.04 eV at worst."], "search": "The learned potential PET-MAD relaxed 40 starts, and then 16 changes to the lowest. Another learned potential relaxed the lowest again, with more starts. DFT relaxed 2 of the proposed structures.", "reaction": "BH3(g) + HCl(g) → BCl* + 2 H2(g)", "its_energy_eV": {"covered": {"rev-vdW-DF2": -2.65, "r²SCAN+rVV10": -2.64, "optB88-vdW": -2.56, "RPBE": -2.23, "range": "0.42 eV, 17% of their mean size (0.09 eV without RPBE)", "signs": "agree"}, "clean": {"rev-vdW-DF2": -2.58, "r²SCAN+rVV10": -2.7, "optB88-vdW": -2.5, "RPBE": -2.06}}, "rise_from_the_clean_face_eV": {"rev-vdW-DF2": -0.07, "r²SCAN+rVV10": 0.06, "optB88-vdW": -0.06, "RPBE": -0.17, "range": "0.23 eV, of values near zero (0.13 eV without RPBE)", "signs": "differ"}, "in_rev-vdW-DF2": {"bonded": "B to 4 B", "bonded_on_the_clean_face": "B to 3 Ru", "bonds_to_the_slab_Å": {"B1–B(l)": [1.68, 1.72, 1.77, 1.82]}, "own_bonds_Å": {"B1–Cl2": 1.77}, "bader_charge_e": -0.01, "bader_charges_e": {"B1": 0.65, "Cl2": -0.66}, "work_function_eV": {"the_layer_alone": 5.31, "with_it": 5.58}, "structure_Å": "B1 0.00 0.00 2.76; Cl2 -0.31 0.11 4.50; B(l) 1.31 -0.70 1.98; B(l) -0.30 -1.31 1.53; B(l) -0.98 0.74 1.56; B(l) 0.86 0.93 1.52"}, "notes_on_the_results": {"doubts": ["BCl* moves an atom of the slab or the layer by 0.92 Å, so it doesn't simply lie on the face as that was cut."]}, "run_times": ["a search for a fragment's layers with the learned potential PET-MAD (88 atoms): 1,464 s on 16 vCPUs (AMD EPYC).", "anneals by molecular dynamics, and relaxations with a learned potential, and not DFT (88 atoms): 87 s on one shared H100.", "relaxations with a learned potential, and not DFT, 2 runs (88 to 90 atoms): 2 to 10 s each on one shared H100.", "rev-vdW-DF2 relaxation of a slab in our DFT code, 7 runs (88 to 90 atoms): 61 to 236 s each on 16 vCPUs (AMD EPYC, Intel Xeon).", "rev-vdW-DF2 single point on a slab in our DFT code, with a search for lower electronic states, 4 runs (88 to 90 atoms): 57 to 567 s each on 16 vCPUs (AMD EPYC, Intel Xeon).", "a search for a fragment's poses with the learned potential PET-MAD (90 atoms): 302 s on 16 vCPUs (Intel Xeon).", "r²SCAN+rVV10 single point on a slab in our DFT code, with a search for lower electronic states, 2 runs (88 to 90 atoms): 231 to 493 s each on 16 vCPUs (AMD EPYC, Intel Xeon).", "optB88-vdW single point on a slab in our DFT code, with a search for lower electronic states, 2 runs (88 to 90 atoms): 52 s each on 16 vCPUs (AMD EPYC, Intel Xeon).", "RPBE single point on a slab in our DFT code, with a search for lower electronic states, 2 runs (88 to 90 atoms): 40 to 123 s each on 16 vCPUs (AMD EPYC, Intel Xeon).", "rev-vdW-DF2 force constants of an adsorbate by finite differences in our DFT code (90 atoms): 591 s on 16 vCPUs (Intel Xeon)."]}